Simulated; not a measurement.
{"formula": "Ag2Ga2Se3S", "space_group": "C2", "property": "point defect", "of": {"defect": "F on Se's site", "site": ["Se", "2a", 0, 0.7206, 0]}, "method": {"name": "r²SCAN supercell at one k-point, searched from several starting structures in PBEsol, corrected for its size, and set against HSE06's band edges", "program": "VASP 6.6.1, with our DFT code for the band edges and the permittivity, and pydefect 0.10.1 for the correction", "known_error": "Twenty donors' levels were 0.15 eV from measured ones on average, but the seven deeper than 0.1 eV were 0.4 off and the worst 1.4; formation energies were 0.5 eV off for Schottky and Frenkel pairs, nearly all in halides, and a like calculation of neutral oxygen vacancies was 0.8 eV off."}, "notes": ["F₂ is taken as no richer than at 1000 K and 1 bar, and all else is at 0 K.", "Only the nearest neighbours are listed, so longer bonds may be left out.", "The remaining notes are on the crystal's structure and ground state.", "r²SCAN puts Cu's and Ag's filled d levels too high, so such a compound's gap is typically 0.6 to 1.1 eV too narrow, and can close."], "structure": {"cell": {"a": 12.29, "b": 6.011, "c": 5.883, "beta": 118.43}, "sites": [["Ag", "4c", 0.1139, 0, 0.8276], ["Ga", "4c", 0.1246, 0.4961, 0.3764], ["Se", "2a", 0, 0.7206, 0], ["Se", "4c", 0.2429, 0.2359, 0.2699], ["S", "2b", 0, 0.3002, 0.5]], "relaxed_in": "r²SCAN", "starting_structure": "a calculated one from the Materials Project"}, "values": {"host_band_gap_eV": 1.64, "stable_charges": [1, -1], "transition_levels": [{"charges": "+1/-1", "above_valence_band_eV": 1.34, "below_conduction_band_eV": 0.3}], "formation_energy_with_fermi_level_at_valence_band_top_eV": {"+1": 0.35, "-1": 3.04}, "formation_energy_with_fermi_level_in_mid_gap_eV": 1.17, "growth_for_these_energies": {"favours_the_defect": "most", "chemical_potentials_from_elements_at_0_K_eV": {"F": -3.67, "Se": -0.78}, "in_equilibrium_with": ["elemental Ag", "solid AgGaS₂ from the Materials Project", "solid GaF₃ from the Materials Project", "solid GaSe from the Materials Project"]}}, "ground_state": {"method": "r²SCAN", "program": "our DFT code", "energy_above_hull_meV_per_atom": 2, "magnetic_order": "none"}, "notes_on_the_results": {"notes": ["Charges from +1 to −1 were calculated, in a supercell of 48 atoms whose images lie 10.9 Å apart. There, at one mean-value k-point, away from Γ, VASP relaxed ten defect structures with PBEsol, and then, with r²SCAN, the best at each charge that the defect held. A relaxation stops, often at its first step in the second functional, once it is predicted to gain under 4 meV more in the first or 8 meV in the second, and that gain is counted. One that runs out of steps may have up to 50 meV left. The size correction (after Kumagai and Oba) uses a static permittivity of 10.1 to 10.4 by axis. Of two sites it is on the one that is lowest at a charge of +1, by 0.05 eV in PBEsol. Its other charges were started only there, and on another site its levels may differ.", "Aligned by the mean electrostatic potential, HSE06's valence-band top lies 0.39 eV below r²SCAN's, and its conduction-band bottom 0.21 eV above r²SCAN's, whose gap is 1.04 eV with the supercell's settings. Unless it is said below, a deep level stays put while those edges move, so its depth changes by that edge's shift.", "The level (+1/−1) takes more than one electron at once (negative U), and there the charge 0 lies 0.28 eV higher by a hydrogen-like estimate.", "At a charge of +1, it has 2 Ga at 1.99 Å, where Se had 2 Ga at 2.42 Å and 2 Ag at 2.68 Å (of which 2 Ag are now 3.81 Å away), and lies 0.9 Å off the site. At a charge of −1, it has 1 Ga at 1.83 Å and 1 Ag at 2.65 Å, where Se had 2 Ga at 2.42 Å and 2 Ag at 2.68 Å (of which 1 Ag is now 2.96 Å away and 1 Ga is now 2.84 Å away), and lies 1.1 Å off the site, and one Ga atom has moved 0.7 Å off its site.", "These energies put the crystal 2 meV per atom above its competing phases of other formulas, which is within the functional's error, so it is taken as level with them, which narrows the chemical potentials' range or fixes them."]}, "run_times": {"this_property": ["Our DFT code, r²SCAN single point (8 atoms, 60 k-points): 11 s on 4 vCPUs (AMD EPYC).", "Our DFT code, HSE06 single point with band energies (8 atoms, 75 k-points, bands at 1 k-point): 1.7 min on 16 vCPUs (AMD EPYC).", "Our DFT code, r²SCAN single point with band energies (8 atoms, 5×5×5 k-mesh, bands at 4 k-points): 20 s on 4 vCPUs (AMD EPYC).", "Our DFT code, r²SCAN DFPT Γ-point phonons, permittivity and Born charges with their ground state (8 atoms, 135 k-points, 594-point k-mesh for the density and further k-points of its own for the field's response): 5.2 min on 16 vCPUs (AMD EPYC).", "pydefect, finite-size charge corrections, 10 runs: 2 s each on 4 vCPUs (AMD EPYC), summing to 20 s.", "Its runs, timed or not, include those on the perfect crystal, and any on an element, but not those behind its hull of competing phases."]}}